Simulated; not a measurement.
{"title": "Selective deposition: InMe₃ [trimethylindium] on a layer of the inhibitor aniline on amorphous Al₂O₃ with 7.2 OH per nm²", "layer": {"each_molecule_binds_by": "aniline + OH* → C₆H₆N* + H₂O", "molecules_in_the_full_cell": 5, "molecules_per_nm2": 4.5, "note": "The layer is taken as given here, whether or not it would form and last at a process's temperature."}, "notation": "A star marks what is bound to the surface, and an inhibitor's group is written as its formula in square brackets.", "series": [{"series": "Selective deposition: InMe₃ [trimethylindium] on a layer of aniline on each surface", "what_changes": "the surface"}, {"series": "Selective deposition: each precursor on a layer of aniline on amorphous Al₂O₃ with 7.2 OH per nm²", "what_changes": "the precursor"}, {"series": "Selective deposition: InMe₃ [trimethylindium] on a layer of each inhibitor on amorphous Al₂O₃ with 7.2 OH per nm²", "what_changes": "the inhibitor"}], "method": {"slab": "The slab was cut from a glass that the learned potential PET-MAD-S 1.6 quenched from the melt, and that r²SCAN+rVV10 relaxed to zero stress. Its lower part is held, and carries three split water molecules. That potential placed the water, and annealed the slab, and r²SCAN+rVV10 then chose among several forms. Learned potentials proposed the layer's packing. For this record DFT relaxed all but the 52 held atoms of the slab's 166 (Al₃₆C₃₀H₃₉N₅O₅₆), in a periodic cell of 10.36 by 10.70 Å at 90° (1.11 nm²) that is 32.5 Å high. Those atoms and that height are the full layer's.", "dft": "Plane-wave PAW DFT, with a cutoff of 540 eV (around which the plane waves fade out), the Γ point alone, Gaussian smearing of 0.01 eV and a dipole correction. Each gas is one molecule in a box, at the same cutoff. Structures were converged on r²SCAN+rVV10's own forces, to 0.05 eV/Å, or at worst 0.1, unless a doubt says otherwise, by our optimiser, in which a learned potential only chooses the next point. Each energy is then a single point with a search for lower electronic states, magnetic ones included. The values in HSE06-D3(BJ), optB88-vdW, rev-vdW-DF2 and ωB97M-V are such single points on r²SCAN+rVV10's structures, and not those methods' own minima or saddles.", "search": "The structures were proposed by the potential PET-MAD (PET-MAD-S 1.6, learned from r²SCAN without spin), with D3(BJ) added. For binding, the whole precursor was dropped on the layer from up to 32 starts, and the lowest were briefly annealed with the layer. A reaction's own start counts as bound too, unless the potential's way in to it has a hump that would hinder it. A lower start behind such a hump is noted, or listed as a reaction if it binds by over 1.8 eV. Each search's energies count from the lowest, in DFT, of a few forms of the layer alone, among them any lower one that it had itself made. These reactions were searched, unless a note says otherwise: the sort that is fastest on the clean face and up to two others, at the roomiest places that the layer leaves, and the likeliest of a few sorts of attack on the inhibitor. For each, the precursor was lowered into the layer from up to 32 starts, held with its bonds half made, and annealed. The lowest structures were climbed to saddles, or scanned along those bonds. Where the top was low, the precursor was also drawn back out by stages, to look for a higher point on its way in. DFT then converged the best path's top and its products, but didn't follow the path between them. A saddle has a negative curvature in DFT along the reacting bonds, and may have soft unstable motions besides. Where none was reached, the top is a structure that springs held, without the springs' energy, which can lie above or below the true saddle. Where the way in has a top too, the values are for the one whose free energy at 500 K is estimated to be higher, and each rate takes whichever is higher by its own method and temperature. A second learned potential also annealed some of the best structures, and its structure is used where DFT found that clearly lower. A lower pose or path, or another reaction altogether, may exist.", "states": "All of these are r²SCAN+rVV10's, unless a key names another method. An atom's number is its place in the cell, and a bonded neighbour is any atom within about 1.3 times the sum of the covalent radii, which at a saddle can be a mere contact. Energies count from the surface before the step, with any arriving gas far away. A slab's gap and edges are those of the whole thin slab at its k-points, surface states and underside included, so they aren't the material's own. The dipole is the whole cell's, and is positive where its positive end is on top. The room above a site is the mean distance to the inhibitors' nearest heavy atom from points 1.5, 3 and 4.5 Å above it, each counted up to 6 Å. Positions are those of the precursor and the atoms that hold it, with the vacuum along +z.", "rates": "Rates are by transition-state theory, from each named method's energies on r²SCAN+rVV10's structures, with a value for each temperature. The spread is the range of the methods' logarithms. rev-vdW-DF2 and optB88-vdW are close kin, so their agreement shows little. Gases are ideal, with their translation, rigid rotation, symmetry number and spin. Calculated vibrations are r²SCAN+rVV10's harmonic ones, of the whole molecule and of the surface's light atoms that it engages. A small imaginary one counts as real, and any under 50 cm⁻¹ is raised to that. Estimated vibrations come from a rule of ours, which turns a gas's rigid motions into soft vibrations and is fitted to calculated ones, so their prefactors are only typical ones. On 919 calculated states, most of them outside that fit, it misses the free energy's thermal part by 12% on average (about 13-fold in a rate at 280 °C), and by far more with bulky ligands, so it's shifted to match a like calculated state where there is one. For a bulky precursor that is bonded or reacting on an insulator's layer, that shift instead comes from fits of ours to how tightly its structure is held, made on about 4,000 calculated states. With each face left out in turn, they miss those states' thermal part by 5% on average (about threefold in a rate at 250 °C). They're less sure in the most crowded states, and at a top that is no saddle. Every site is taken to cover 0.2 nm², to match the calculated one, to ignore its neighbours and to trap each molecule that strikes it while it's empty. Desorption follows from that by detailed balance. “At once” marks a constant over kT/h, about 10¹³ s⁻¹, where this theory fails and no spread is given. A reaction's rate is how fast an unreacted site is converted for good, if that were its only reaction. A product can fall back until its by-product leaves, or until a further step uses it up, which is assumed to take a second. Only the time that a site spends unreacted is counted, so a rate can exceed that step's. The rate includes the wait for a molecule, so it can't exceed the collisions, and methods that all reach that limit may still differ on the barrier. Tunnelling, other conformers and a weakly bound molecule's free gliding are left out, so the spread isn't the whole error. These are single steps on an ideal face, and not rates of growth."}, "known_errors": ["This method's transition states missed our check against measurements: r²SCAN+rVV10 put 18 of 19, mostly of small molecules on silicon and metals, lower against the gas than experiments do, and was off by 0.38 eV on average (76% of their mean size, or 3.7 decades in a rate at 250 °C), and rev-vdW-DF2 by 0.30 eV (59%). A second check judged r²SCAN+rVV10's mean errors by pass marks that we fixed beforehand. Its measurements are mostly of small molecules, and its desorptions mostly of weakly bound ones, near 200 K. The 55 free-energy barriers to desorption from metals were 22% off, mostly too high, which passes, but is no better than guessing one value for all (rev-vdW-DF2 was 30% off, mostly too low, and misses). Without Au and Ag r²SCAN+rVV10's error is 32%, which would miss. The 31 on bare oxides and graphite were 18% off, which passes (rev-vdW-DF2 was 29% off, and misses). The 20 prefactors of desorption were 1.5 decades off, mostly too high, which only just passes, but is no better than guessing one value for all. The 16 free-energy barriers to a first reaction on metals were 26% off, mostly too low, which misses (rev-vdW-DF2 was 26% off, mostly too low, and misses). The 14 free-energy barriers to a layer's decomposition on metals were 51% off, mostly too high, which misses, and is no better than guessing one value for all (rev-vdW-DF2 was 50% off, and misses). The worst was four times too high, in a perfect layer that left its fragments no free site, and 3 more layers gave no value. The 10 chances that a precursor reacts at a collision were 4.2 decades off, too high in 8, which misses, and is no better than guessing one value for all (rev-vdW-DF2 was 4.0 decades off, too high in 8, and misses). About half of those references are our estimates from the dose that saturates a face, whereas the calculation is for its best site. The 12 chances that H₂ or CH₄ reacts at a collision with a metal were 1.6 decades off, too high in 12, which passes (rev-vdW-DF2 was 1.0 decades off, too high in 10, and passes). The 43 full layers' densities were 27% off, which misses. On metals the outcome was right for 42 of 43 molecules that react on heating, and 18 of 27 that leave whole, which misses. Another 5 of its slowest cases hadn't ended. No rate was checked for a precursor of Mo, Ru or Hf, on a native oxide, or for any precursor on a layer.", "The layer is one packing in a small periodic cell, on an ideal slab, and a missing molecule repeats in every cell. A real layer has a range of gaps, and boundaries and dirt, and can spread aside to make room. A co-reactant can also change it, as by hydrolysing a silane's remaining ligands. So these numbers don't say whether a real film grows. No barrier in a layer has been checked against a measurement.", "Forty cases on layers were searched again, from another seed and with twice the effort. In r²SCAN+rVV10, 76 bound states moved by 0.06 eV on average (5% of the binding), and three were lower by 0.2 to 0.9 eV. 126 reactions' tops moved by 0.15 eV (13% of their mean distance from the gas's level): 12 were lower by 0.2 to 1.3 eV, and 14 higher by 0.2 to 1.0. So the fastest rate at 250 °C moved over a hundredfold on 17 of 75 faces. Both searches share their potentials and their rules for sites, and can miss the same path.", "Outside the rates, energies are electronic ones, extrapolated to no smearing, with no zero-point, thermal or entropy terms and no spin–orbit coupling. They hold for this slab and coverage, and the slab's size wasn't varied for this case.", "These are calculated steps on ideal slabs, and no forecast of whether or where a film grows, even where the methods agree. A rule that we built on such steps called 22 of 50 published cases of selective deposition rightly (44%), where always saying “no selectivity” gets 25.", "The Al₂O₃ slab isn't in its lowest form. The values here count from the slab as it was prepared, unless they say otherwise."], "doubts": ["This is one patch of 1.1 nm² of one glass, whose sites differ from each other and from other patches'."], "on_the_full_layer": {"the_layer_alone": {"room_above_the_roomiest_site_Å": 2.6, "gap_eV": {"r²SCAN+rVV10": 2.14, "HSE06-D3(BJ)": 2.75}, "band_edges_from_the_vacuum_eV": {"r²SCAN+rVV10": {"highest_filled": -4.69, "lowest_empty": -2.55}, "HSE06-D3(BJ)": {"highest_filled": -5.05, "lowest_empty": -2.3}}, "dipole_e_Å": -0.52}, "binding": {"value": {"quantity": "adsorption energy of the whole precursor, which is negative where it binds", "eV": {"r²SCAN+rVV10": -0.52, "HSE06-D3(BJ)": -0.53, "optB88-vdW": -0.56, "rev-vdW-DF2": -0.4, "ωB97M-V": -0.54}, "agreement": "The slab's 5 methods with dispersion agree on the sign, and span 0.16 eV, or 31% of r²SCAN+rVV10's value."}, "held_by": "no bond or hydrogen bond, going by distances", "shortest_distances_Å": {"its In to an inhibitor's C": 3.0}, "height_of_its_In_above_the_undisturbed_layer's_highest_heavy_atom_Å": 2.4, "bader_charge_of_the_bound_molecule_e": -0.03}, "reactions": [{"sort": "exchange of its Me with the face's O–H", "equation": "O–H* + InMe₃ → O–InMe₂* + CH₄"}, {"sort": "an attack at the N that anchors the inhibitor, with a ligand going to the face's Al", "equation": "[C₆H₆N]* + InMe₃ → Me* + [C₆H₆N]InMe₂"}], "not_searched": ["The clean face's reaction InMe₃ → InMe₂* + Me* wasn't searched here.", "The clean face's reaction InMe₃ → InC₂H₆* + CH₃* wasn't searched here."], "rates": {"celsius": [150, 250, 350], "gas_pressure_Pa": 10, "log10_collisions_with_a_site_per_second": [4.3, 4.3, 4.2], "the_whole_molecule": {"vibrations": "estimated", "entropy_of_adsorption_J_per_mol_K_at_250_C_and_1_bar": -159, "desorption": {"log10_prefactor_per_second_at_250_C": 16.3, "arrhenius_activation_energy_eV_at_250_C": {"r²SCAN+rVV10": 0.41, "optB88-vdW": 0.44, "HSE06-D3(BJ)": 0.42, "ωB97M-V": 0.43}, "log10_rate_constant_per_second": {"r²SCAN+rVV10": [11.4, 12.4, 13.0], "rev-vdW-DF2": [12.9, "at once", "at once"], "optB88-vdW": [11.0, 12.1, 12.7], "HSE06-D3(BJ)": [11.3, 12.3, 12.9], "ωB97M-V": [11.2, 12.2, 12.8], "spread": [1.9, null, null]}}, "log10_share_of_sites_taken_if_it_did_not_react": {"r²SCAN+rVV10": [-7.1, -8.1, -8.8], "rev-vdW-DF2": [-8.6, -9.3, -9.8], "optB88-vdW": [-6.7, -7.8, -8.5], "HSE06-D3(BJ)": [-7.0, -8.0, -8.7], "ωB97M-V": [-6.9, -7.9, -8.6], "spread": [1.9, 1.5, 1.3]}}, "reactions": [{"equation": "O–H* + InMe₃ → O–InMe₂* + CH₄"}, {"equation": "[C₆H₆N]* + InMe₃ → Me* + [C₆H₆N]InMe₂, where the inhibitor's group is in square brackets", "vibrations": "estimated", "over_its_transition_state_from_the_bound_molecule": {"log10_prefactor_per_second_at_250_C": 7.8, "log10_rate_constant_per_second": {"r²SCAN+rVV10": [-16.3, -11.7, -8.6], "rev-vdW-DF2": [-18.3, -13.3, -9.9], "optB88-vdW": [-17.5, -12.6, -9.3], "HSE06-D3(BJ)": [-18.3, -13.3, -9.9], "ωB97M-V": [-14.5, -10.2, -7.3], "spread": [3.8, 3.1, 2.6]}}, "log10_rate_per_site_per_second_if_it_were_the_only_reaction": {"r²SCAN+rVV10": [-23.5, -19.9, -17.4], "rev-vdW-DF2": [-26.9, -22.7, -19.7], "optB88-vdW": [-24.2, -20.4, -17.8], "HSE06-D3(BJ)": [-25.3, -21.3, -18.6], "ωB97M-V": [-21.3, -18.1, -15.9], "spread": [5.6, 4.6, 3.8]}}]}}, "on_the_layer_with_one_molecule_missing": {"the_layer_alone": {"room_above_the_roomiest_site_Å": 3.0, "gap_eV": {"r²SCAN+rVV10": 2.18, "HSE06-D3(BJ)": 2.79}, "band_edges_from_the_vacuum_eV": {"r²SCAN+rVV10": {"highest_filled": -4.77, "lowest_empty": -2.59}, "HSE06-D3(BJ)": {"highest_filled": -5.15, "lowest_empty": -2.36}}, "dipole_e_Å": -0.55}, "binding": {"value": {"quantity": "adsorption energy of the whole precursor, which is negative where it binds", "eV": {"r²SCAN+rVV10": -1.21, "HSE06-D3(BJ)": -1.15, "optB88-vdW": -1.23, "rev-vdW-DF2": -0.97, "ωB97M-V": -1.25}, "agreement": "The slab's 5 methods with dispersion agree on the sign, and span 0.28 eV, or 23% of r²SCAN+rVV10's value."}, "held_by": "bonding of its C to the face's Al", "shortest_distances_Å": {"its C to the face's Al": 2.49}, "height_of_its_In_above_the_undisturbed_layer's_highest_heavy_atom_Å": -0.6, "bader_charge_of_the_bound_molecule_e": -0.03}, "reactions": [{"sort": "exchange of its Me with the face's O–H", "equation": "O–H* + InMe₃ → O–InMe₂* + CH₄"}, {"sort": "an attack at the inhibitor's own N–H", "equation": "[C₆H₅N]H* + InMe₃ → [C₆H₅N]InMe₂* + CH₄"}], "not_searched": ["The clean face's reaction InMe₃ → InMe₂* + Me* wasn't searched here.", "The clean face's reaction InMe₃ → InC₂H₆* + CH₃* wasn't searched here."], "rates": {"celsius": [150, 250, 350], "gas_pressure_Pa": 10, "log10_collisions_with_a_site_per_second": [4.3, 4.3, 4.2], "the_whole_molecule": {"vibrations": "estimated", "entropy_of_adsorption_J_per_mol_K_at_250_C_and_1_bar": -208, "desorption": {"log10_prefactor_per_second_at_250_C": 18.9, "arrhenius_activation_energy_eV_at_250_C": {"r²SCAN+rVV10": 1.08, "rev-vdW-DF2": 0.84, "optB88-vdW": 1.1, "HSE06-D3(BJ)": 1.02, "ωB97M-V": 1.12}, "log10_rate_constant_per_second": {"r²SCAN+rVV10": [6.1, 8.5, 10.2], "rev-vdW-DF2": [8.8, 10.8, 12.1], "optB88-vdW": [5.8, 8.3, 10.0], "HSE06-D3(BJ)": [6.7, 9.1, 10.7], "ωB97M-V": [5.5, 8.1, 9.8], "spread": [3.3, 2.7, 2.3]}}, "log10_share_of_sites_taken_if_it_did_not_react": {"r²SCAN+rVV10": [-1.8, -4.3, -6.0], "rev-vdW-DF2": [-4.5, -6.5, -7.9], "optB88-vdW": [-1.5, -4.1, -5.8], "HSE06-D3(BJ)": [-2.4, -4.8, -6.4], "ωB97M-V": [-1.2, -3.9, -5.6], "spread": [3.3, 2.6, 2.3]}}, "reactions": [{"equation": "O–H* + InMe₃ → O–InMe₂* + CH₄"}, {"equation": "[C₆H₅N]H* + InMe₃ → [C₆H₅N]InMe₂* + CH₄, where the inhibitor's group is in square brackets", "vibrations": "calculated and estimated", "over_its_transition_state_from_the_bound_molecule": {"log10_prefactor_per_second_at_250_C": 13.1, "arrhenius_activation_energy_eV_at_250_C": {"r²SCAN+rVV10": 1.42, "rev-vdW-DF2": 1.36, "optB88-vdW": 1.41, "HSE06-D3(BJ)": 1.45, "ωB97M-V": 1.57}, "log10_rate_constant_per_second": {"r²SCAN+rVV10": [-3.8, -0.6, 1.6], "rev-vdW-DF2": [-3.0, 0.0, 2.1], "optB88-vdW": [-3.6, -0.4, 1.7], "HSE06-D3(BJ)": [-4.2, -0.9, 1.4], "ωB97M-V": [-5.6, -2.0, 0.4], "spread": [2.6, 2.0, 1.7]}}, "log10_reverse_rate_constant_per_second": {"r²SCAN+rVV10": [-0.9, 1.8, 3.7], "rev-vdW-DF2": [-0.2, 2.4, 4.2], "optB88-vdW": [-1.0, 1.8, 3.6], "HSE06-D3(BJ)": [-0.5, 2.2, 4.0], "ωB97M-V": [-2.6, 0.5, 2.5], "spread": [2.4, 1.9, 1.7]}, "log10_chance_that_a_colliding_molecule_reacts_before_it_leaves": {"r²SCAN+rVV10": [-9.9, -9.1, -8.6], "rev-vdW-DF2": [-11.9, -10.7, -9.9], "optB88-vdW": [-9.4, -8.8, -8.3], "HSE06-D3(BJ)": [-10.9, -10.0, -9.3], "ωB97M-V": [-11.1, -10.2, -9.4], "spread": [2.5, 1.9, 1.6]}, "log10_rate_per_site_per_second_if_it_were_the_only_reaction": {"r²SCAN+rVV10": [-5.6, -4.8, -4.3], "rev-vdW-DF2": [-7.6, -6.5, -5.7], "optB88-vdW": [-5.1, -4.5, -4.1], "HSE06-D3(BJ)": [-6.6, -5.7, -5.0], "ωB97M-V": [-6.9, -5.9, -5.2], "spread": [2.5, 2.0, 1.6]}}]}}, "run_times": ["annealing of the layer with the learned potential PET-MAD and D3(BJ), 2 runs (155 to 166 atoms): 457 to 571 s each on 16 vCPUs (AMD EPYC).", "search for the precursor's poses on the layer with the learned potential PET-MAD and D3(BJ), 2 runs (168 to 179 atoms): 1,339 to 1,415 s each on 16 vCPUs (AMD EPYC).", "search for the precursor's reaction in the layer with the learned potential PET-MAD and D3(BJ), 4 runs (168 to 179 atoms): 3,595 to 5,098 s each on 16 vCPUs (AMD EPYC).", "r²SCAN+rVV10 relaxation of a molecule in the DFT code, with the learned potential PET-MAD choosing the steps, 3 runs (5 to 22 atoms): 23 to 215 s each on 8 vCPUs (AMD EPYC, Intel Xeon).", "r²SCAN+rVV10 single point of a molecule in the DFT code, with a search for lower electronic states, 3 runs (5 to 22 atoms): 23 to 158 s each on 8 vCPUs (AMD EPYC, Intel Xeon).", "r²SCAN+rVV10 relaxation, with the learned potential PET-MAD choosing the steps, 18 runs (155 to 179 atoms): 28 to 290 s each on 16 vCPUs (AMD EPYC, Intel Xeon).", "anneals by molecular dynamics, and relaxations with a learned potential, and not DFT, 6 runs (168 to 179 atoms): 175 to 213 s each on one shared H100.", "r²SCAN+rVV10 single point, with a search for lower electronic states, 17 runs (155 to 179 atoms): 68 to 431 s each on 16 vCPUs (AMD EPYC, Intel Xeon).", "r²SCAN+rVV10 search for a saddle in the DFT code, with the learned potential PET-MAD choosing the steps, 4 runs (168 to 179 atoms): 123 to 251 s each on 16 vCPUs (AMD EPYC, Intel Xeon).", "rev-vdW-DF2 single point, with a search for lower electronic states, 3 runs (155 to 166 atoms): 59 to 83 s each on 16 vCPUs (AMD EPYC, Intel Xeon).", "optB88-vdW single point, with a search for lower electronic states, 3 runs (155 to 166 atoms): 40 to 77 s each on 16 vCPUs (AMD EPYC, Intel Xeon).", "HSE06-D3(BJ) single point, with a search for lower electronic states (166 atoms): 16 s on one H200.", "ωB97M-V single point, with a search for lower electronic states (166 atoms): 27 s on one H200.", "rev-vdW-DF2 single point of a molecule in the DFT code, with a search for lower electronic states, 3 runs (5 to 22 atoms): 16 to 98 s each on 8 vCPUs (AMD EPYC, Intel Xeon).", "optB88-vdW single point of a molecule in the DFT code, with a search for lower electronic states, 3 runs (5 to 22 atoms): 17 to 104 s each on 8 vCPUs (AMD EPYC, Intel Xeon).", "HSE06-D3(BJ) single point of a molecule in the DFT code, with a search for lower electronic states, 2 runs (5 to 13 atoms): 14 to 38 s each on 8 vCPUs (AMD EPYC).", "ωB97M-V single point of a molecule in the DFT code, with a search for lower electronic states, 2 runs (5 to 13 atoms): 60 to 67 s each on 8 vCPUs (AMD EPYC).", "HSE06-D3(BJ) single point of a molecule in the DFT code, with a search for lower electronic states (22 atoms): 73 s on 16 vCPUs (AMD EPYC).", "ωB97M-V single point of a molecule in the DFT code, with a search for lower electronic states (22 atoms): 347 s on 16 vCPUs (Intel Xeon).", "rev-vdW-DF2 single points on 7 structures in the DFT code, with a search for lower electronic states, 2 runs (168 to 179 atoms): 559 to 664 s each on 16 vCPUs (AMD EPYC, Intel Xeon).", "optB88-vdW single points on 7 structures in the DFT code, with a search for lower electronic states, 2 runs (168 to 179 atoms): 528 to 1,138 s each on 16 vCPUs (AMD EPYC, Intel Xeon).", "HSE06-D3(BJ) single points on 7 structures in the DFT code, with a search for lower electronic states, 2 runs (168 to 179 atoms): 1,576 to 4,028 s each on 16 vCPUs (AMD EPYC, Intel Xeon).", "ωB97M-V single points on 7 structures in the DFT code, with a search for lower electronic states, 2 runs (168 to 179 atoms): 4,347 to 14,122 s each on 16 vCPUs (AMD EPYC, Intel Xeon).", "r²SCAN+rVV10 force constants by finite differences in the DFT code, 9 runs (155 to 179 atoms): 119 to 2,421 s each on 16 vCPUs (AMD EPYC, Intel Xeon).", "r²SCAN+rVV10 force constants by finite differences in the DFT code (13 atoms): 1,206 s on 8 vCPUs (Intel Xeon).", "HSE06-D3(BJ) single point, with a search for lower electronic states, 2 runs (155 to 157 atoms): 156 to 206 s each on 16 vCPUs (AMD EPYC).", "ωB97M-V single point, with a search for lower electronic states, 2 runs (155 to 157 atoms): 532 to 2,243 s each on 16 vCPUs (AMD EPYC, Intel Xeon)."]}